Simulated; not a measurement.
{"material": "amorphous Sc₀.₆Ti₀.₄O₁.₇ on SiGe", "family": "amorphous insulators on silicon, germanium and other cubic channels", "design": {"channel": "SiGe", "host": "Sc", "guest": "Ti", "share": 0.4, "nitrogen": 0}, "what": "one cell of amorphous Sc₀.₆Ti₀.₄O₁.₇", "formula": "Sc24Ti16O68", "method": "Quenched from the melt with the learned potential PET-MAD, which also gave the vibrations, and relaxed with its cell in r²SCAN (our DFT code). The gap with vibrations is from one snapshot, so its difference from the gap at rest is noisy. A gap is at Γ. It passes over one filled level for every 20 anions, and up to as many empty ones that are spread over fewer than ten atoms. The optical permittivity is from r²SCAN in VASP.", "check_against_measurements": {"summary": "This method failed its check, against internal photoemission from one group on 12 channels and photoemission from seven groups on silicon. Between channels, a change in the insulator's conduction edge over the channel's valence edge was 0.68 eV off (root mean square), where 0.5 was allowed and predicting no change gives 0.70. A change of insulator was 0.69 eV off for electrons, against 0.64, and 0.87 for holes, against 0.92. Without silica, both were about twice as far off as predicting no change. Against internal photoemission, the conduction edges of insulators other than silica lay 0.5 eV too low on silicon, on average, and 0.5 eV too high on germanium. Barriers for holes were 0.7 eV too high on average, and Al₂O₃'s and HfO₂'s on silicon 0.9 to 2.3 eV too high. Nine of the alloy channels weren't compared, SiGe among them. The channel's gap, which the barrier for electrons subtracts, is unchecked, as are the density, the permittivity and the bonds.", "properties": {}}, "caveats": ["By our own rule, a cell is partly crystallised if its cations' strongest Bragg peak is over half a perfect crystal's. Glassy ones have 0.15 to 0.4 of it, and some lie between.", "The hybrid's gaps of these glasses can miss those of real films by about 2 eV either way. Silica's is 9.9 eV against a measured 8.9 (Afanas'ev and Stesmans, 2000)."], "quench_ps": 14.7, "partly_crystallised": false, "density_g_cm3": 3.464, "optical_permittivity_zz": 4.215, "gap_ev": {"r2scan": 3.727, "hse06": 4.957, "dielectric_dependent_pbe0": 5.602, "dielectric_dependent_pbe0_with_vibrations": 5.269}, "cations": {"Sc": {"anions_around": 5.917, "median_bond_angstrom": 2.115}, "Ti": {"anions_around": 5.312, "median_bond_angstrom": 1.909}}, "largest_force_left_ev_angstrom": 0.041, "structure_from_learned_potential": {"lattice_angstrom": [[11.209, 0.0, 0.0], [0.0, 11.209, 0.0], [0.0, 0.0, 11.209]], "sites_fractional": [["O", 0.1689, 0.9864, 0.6392], ["O", 0.5755, 0.3304, 0.0934], ["Sc", 0.4676, 0.1823, 0.1061], ["O", 0.3475, 0.1232, 0.7658], ["O", 0.0271, 0.9299, 0.4202], ["O", 0.4047, 0.2803, 0.251], ["O", 0.1263, 0.3231, 0.8997], ["O", 0.9098, 0.1639, 0.9614], ["O", 0.8091, 0.8407, 0.3472], ["Sc", 0.8792, 0.0027, 0.5006], ["O", 0.4333, 0.7912, 0.7203], ["Ti", 0.116, 0.7986, 0.3593], ["O", 0.2628, 0.9034, 0.8295], ["Ti", 0.9381, 0.4652, 0.1141], ["O", 0.2264, 0.1656, 0.3192], ["Ti", 0.9164, 0.2683, 0.5502], ["O", 0.023, 0.8522, 0.8697], ["Ti", 0.0673, 0.5017, 0.3969], ["Ti", 0.7032, 0.4871, 0.4871], ["O", 0.9949, 0.6813, 0.4205], ["O", 0.0085, 0.1462, 0.4983], ["O", 0.8012, 0.9511, 0.1257], ["Ti", 0.3007, 0.6306, 0.174], ["Sc", 0.327, 0.755, 0.8994], ["Ti", 0.3967, 0.1887, 0.4086], ["Sc", 0.2917, 0.6085, 0.4551], ["O", 0.0441, 0.5273, 0.7384], ["O", 0.8098, 0.3834, 0.0893], ["Ti", 0.1172, 0.9767, 0.796], ["O", 0.3952, 0.5815, 0.9041], ["Sc", 0.7222, 0.0486, 0.0081], ["Sc", 0.4957, 0.8987, 0.0954], ["Ti", 0.2795, 0.2263, 0.8749], ["Sc", 0.4401, 0.3916, 0.6566], ["Sc", 0.2216, 0.33, 0.207], ["O", 0.2364, 0.7766, 0.469], ["O", 0.5534, 0.2448, 0.6903], ["O", 0.357, 0.7594, 0.0872], ["O", 0.0666, 0.0651, 0.1311], ["Sc", 0.1597, 0.0478, 0.4642], ["O", 0.5498, 0.1304, 0.3991], ["O", 0.1798, 0.666, 0.9357], ["Ti", 0.9906, 0.4073, 0.819], ["Sc", 0.6235, 0.1094, 0.5612], ["O", 0.5618, 0.5823, 0.1372], ["O", 0.317, 0.3704, 0.796], ["O", 0.956, 0.0105, 0.7317], ["Sc", 0.996, 0.6836, 0.9594], ["Sc", 0.5904, 0.8734, 0.8009], ["O", 0.0145, 0.8054, 0.2137], ["Sc", 0.9377, 0.9658, 0.2326], ["O", 0.5855, 0.4683, 0.3753], ["O", 0.8272, 0.4224, 0.8326], ["Sc", 0.3477, 0.9656, 0.6658], ["O", 0.543, 0.7727, 0.9494], ["O", 0.8933, 0.8197, 0.6119], ["O", 0.9603, 0.2746, 0.7117], ["O", 0.8868, 0.631, 0.0919], ["Ti", 0.2241, 0.0547, 0.1919], ["Sc", 0.9904, 0.6466, 0.6041], ["O", 0.1394, 0.5673, 0.5328], ["O", 0.7692, 0.3457, 0.4964], ["O", 0.9534, 0.5081, 0.2727], ["O", 0.8326, 0.0716, 0.3415], ["O", 0.0253, 0.5008, 0.9698], ["O", 0.2069, 0.4395, 0.347], ["Sc", 0.6973, 0.3598, 0.9606], ["Sc", 0.8853, 0.689, 0.268], ["O", 0.8723, 0.6935, 0.8222], ["O", 0.9976, 0.3901, 0.4866], ["O", 0.8236, 0.583, 0.5871], ["O", 0.2829, 0.4788, 0.1016], ["O", 0.3698, 0.0191, 0.1282], ["Sc", 0.6833, 0.9816, 0.2997], ["O", 0.1811, 0.6577, 0.2722], ["Sc", 0.5097, 0.4258, 0.2249], ["Sc", 0.8507, 0.1455, 0.7845], ["O", 0.6865, 0.1904, 0.8817], ["Sc", 0.2262, 0.4921, 0.9223], ["O", 0.7609, 0.9466, 0.8413], ["Sc", 0.7488, 0.5723, 0.7551], ["O", 0.0506, 0.3226, 0.1331], ["O", 0.6051, 0.5088, 0.633], ["O", 0.4026, 0.598, 0.2987], ["O", 0.6008, 0.0646, 0.1455], ["Ti", 0.0573, 0.1962, 0.021], ["O", 0.3864, 0.5648, 0.6041], ["O", 0.5713, 0.8361, 0.2414], ["Ti", 0.5116, 0.6708, 0.6294], ["O", 0.6603, 0.7331, 0.7015], ["O", 0.3921, 0.3082, 0.5099], ["O", 0.2076, 0.9357, 0.2937], ["O", 0.5493, 0.7238, 0.4852], ["Ti", 0.5347, 0.6123, 0.9806], ["O", 0.7943, 0.1413, 0.6092], ["O", 0.441, 0.2276, 0.933], ["Sc", 0.7443, 0.7703, 0.5052], ["O", 0.6941, 0.9506, 0.5058], ["O", 0.739, 0.6276, 0.3775], ["Sc", 0.5746, 0.6707, 0.3061], ["O", 0.6342, 0.5226, 0.8947], ["O", 0.2497, 0.2084, 0.065], ["O", 0.5494, 0.0021, 0.9302], ["Ti", 0.8837, 0.8589, 0.7755], ["O", 0.1403, 0.1081, 0.8862], ["O", 0.3411, 0.0609, 0.5031], ["Ti", 0.5218, 0.1424, 0.8143], ["O", 0.5362, 0.0122, 0.694]]}, "structure_after_r2scan": {"lattice_angstrom": [[11.517, 0.006, 0.084], [0.006, 11.229, 0.297], [0.084, 0.297, 10.88]], "sites_fractional": [["O", 0.1717, 0.0083, 0.6454], ["O", 0.6036, 0.2824, 0.109], ["Sc", 0.4618, 0.1723, 0.105], ["O", 0.3559, 0.1222, 0.7656], ["O", 0.0149, 0.9419, 0.4093], ["O", 0.4049, 0.2874, 0.2426], ["O", 0.1351, 0.3236, 0.8888], ["O", 0.9243, 0.2147, 0.9431], ["O", 0.8102, 0.8341, 0.3395], ["Sc", 0.8713, 0.012, 0.4912], ["O", 0.4346, 0.7923, 0.7215], ["Ti", 0.0968, 0.8065, 0.3611], ["O", 0.2604, 0.9003, 0.8321], ["Ti", 0.9462, 0.4652, 0.1181], ["O", 0.2279, 0.1662, 0.3172], ["Ti", 0.9248, 0.2746, 0.5331], ["O", 0.0218, 0.851, 0.8733], ["Ti", 0.0887, 0.5157, 0.3971], ["Ti", 0.7089, 0.4918, 0.4934], ["O", 0.9856, 0.6878, 0.4257], ["O", 0.0064, 0.1476, 0.4864], ["O", 0.8, 0.9561, 0.1178], ["Ti", 0.2979, 0.6182, 0.2013], ["Sc", 0.3291, 0.7452, 0.8934], ["Ti", 0.3837, 0.2004, 0.4123], ["Sc", 0.2859, 0.66, 0.4817], ["O", 0.032, 0.5144, 0.7279], ["O", 0.8114, 0.3946, 0.1129], ["Ti", 0.1191, 0.9793, 0.8034], ["O", 0.4, 0.5711, 0.9037], ["Sc", 0.6958, 0.0332, 0.0019], ["Sc", 0.4817, 0.8821, 0.1008], ["Ti", 0.286, 0.2261, 0.8733], ["Sc", 0.441, 0.3971, 0.6453], ["Sc", 0.2265, 0.337, 0.2025], ["O", 0.2074, 0.8158, 0.4939], ["O", 0.5541, 0.2467, 0.677], ["O", 0.3429, 0.7409, 0.0924], ["O", 0.0684, 0.071, 0.1253], ["Sc", 0.1584, 0.0381, 0.4613], ["O", 0.5478, 0.1951, 0.3978], ["O", 0.1818, 0.658, 0.8892], ["Ti", 0.986, 0.3942, 0.819], ["Sc", 0.6243, 0.1145, 0.5483], ["O", 0.5328, 0.537, 0.1588], ["O", 0.3253, 0.3705, 0.7901], ["O", 0.9548, 0.0171, 0.7414], ["Sc", 0.0063, 0.6745, 0.9391], ["Sc", 0.5855, 0.8666, 0.8036], ["O", 0.0136, 0.812, 0.2116], ["Sc", 0.9367, 0.975, 0.2215], ["O", 0.5753, 0.4669, 0.4058], ["O", 0.826, 0.4189, 0.8347], ["Sc", 0.3481, 0.968, 0.6688], ["O", 0.5355, 0.7567, 0.9614], ["O", 0.8795, 0.8369, 0.6071], ["O", 0.9547, 0.2765, 0.6998], ["O", 0.8993, 0.6332, 0.0831], ["Ti", 0.2226, 0.059, 0.1867], ["Sc", 0.9806, 0.6504, 0.6118], ["O", 0.143, 0.5817, 0.5389], ["O", 0.7831, 0.3568, 0.478], ["O", 0.9751, 0.5194, 0.2713], ["O", 0.8259, 0.0722, 0.3246], ["O", 0.0265, 0.4927, 0.9646], ["O", 0.2171, 0.4483, 0.3363], ["Sc", 0.7156, 0.347, 0.9759], ["Sc", 0.8873, 0.6868, 0.2611], ["O", 0.8883, 0.6901, 0.8015], ["O", 0.0146, 0.3962, 0.4843], ["O", 0.8154, 0.5922, 0.5898], ["O", 0.2626, 0.4911, 0.0972], ["O", 0.3622, 0.0136, 0.1243], ["Sc", 0.6893, 0.9599, 0.2838], ["O", 0.1805, 0.6692, 0.2995], ["Sc", 0.5639, 0.3562, 0.265], ["Sc", 0.8474, 0.1517, 0.7782], ["O", 0.6913, 0.18, 0.8805], ["Sc", 0.2296, 0.489, 0.9119], ["O", 0.7544, 0.9335, 0.8439], ["Sc", 0.7475, 0.5718, 0.768], ["O", 0.0566, 0.3223, 0.1365], ["O", 0.6073, 0.5088, 0.6499], ["O", 0.3933, 0.6314, 0.332], ["O", 0.5831, 0.0387, 0.1498], ["Ti", 0.0632, 0.2096, 0.0155], ["O", 0.3903, 0.5742, 0.6114], ["O", 0.5781, 0.8104, 0.2327], ["Ti", 0.5203, 0.6653, 0.6396], ["O", 0.6572, 0.7278, 0.7177], ["O", 0.3627, 0.3116, 0.5155], ["O", 0.201, 0.9376, 0.2915], ["O", 0.5654, 0.7186, 0.4908], ["Ti", 0.527, 0.5921, 0.9961], ["O", 0.7907, 0.1425, 0.6002], ["O", 0.4483, 0.2265, 0.9288], ["Sc", 0.7441, 0.77, 0.5], ["O", 0.6846, 0.9555, 0.4854], ["O", 0.7405, 0.6164, 0.3673], ["Sc", 0.567, 0.6439, 0.3095], ["O", 0.6408, 0.5128, 0.9205], ["O", 0.2576, 0.2155, 0.0601], ["O", 0.5375, 0.9902, 0.9284], ["Ti", 0.884, 0.8666, 0.7754], ["O", 0.1493, 0.108, 0.8895], ["O", 0.3493, 0.0569, 0.4964], ["Ti", 0.5206, 0.1412, 0.8045], ["O", 0.5385, 0.013, 0.6883]]}, "run_times": ["r²SCAN and HSE06 on the channel's crystal in our DFT code (8 atoms): 40 s on 16 vCPUs (AMD EPYC).", "melt, quench and vibrations of the glass with PET-MAD, 6 runs (108 atoms): 1,281 to 2,616 s each on 4 vCPUs (AMD EPYC, Intel Xeon).", "r²SCAN relaxation of the glass in our DFT code, 6 runs (108 atoms): 129 to 663 s each on 16 vCPUs (AMD EPYC, Intel Xeon).", "levels of the glass in our DFT code, once with HSE06 and twice with dielectric-dependent PBE0, 6 runs (108 atoms): 391 to 522 s each on 16 vCPUs (AMD EPYC, Intel Xeon).", "melt and quench of the insulator on the channel with PET-MAD, 10 runs (231 atoms): 591 to 1,131 s each on 16 vCPUs (AMD EPYC, Intel Xeon).", "r²SCAN relaxation of the stack in our DFT code, 10 runs (231 atoms): 208 to 783 s each on 16 vCPUs (AMD EPYC, Intel Xeon)."]}